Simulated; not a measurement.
{"formula": "Cs2Ni3S4", "space_group": "P6_3/mmc", "property": "point defect", "of": {"defect": "Cl on S's site", "site": ["S", "4e", 0, 0, 0.1548]}, "method": {"name": "HSE06 supercell at one k-point, with the atoms held where r²SCAN+rVV10 left them after a search in PBEsol, and corrected for its size", "program": "VASP 6.6.1, with our DFT code for the band gap and the permittivities, our DFT code for the step to the valence-band top, and pydefect 0.10.1 for the correction", "known_error": "Twenty donors' levels were 0.13 eV from measured ones on average, but the eight deeper than 0.1 eV were 0.3 off and the worst 1.2. Any check of this hybrid's levels against measurement, here or in the notes, used r²SCAN's step from the supercell's highest filled level to the valence-band top. None was repeated with the hybrid's own step, which is used here. That step is calculated in our DFT code, and is taken to be the same in VASP."}, "notes": ["Charges from +1 to −3 were calculated, in a supercell of 54 atoms whose images lie 10.1 Å apart. There, at one mean-value k-point, away from Γ, VASP relaxed 15 defect structures with PBEsol, and then, with r²SCAN+rVV10, the best at each charge that the defect held. A relaxation stops, often at its first step in the second functional, once it is predicted to gain under 4 meV more in the first or 8 meV in the second, and that gain is counted. One that runs out of steps may have up to 50 meV left. The size correction (after Kumagai and Oba) uses a static permittivity of 6.4 to 8.9 by axis. Of two sites it is on the one that is lowest at a charge of +1, by 0.01 eV in PBEsol. Its other charges were started only there, and on another site its levels may differ.", "Only the nearest neighbours are listed, so longer bonds may be left out.", "The remaining notes are on the crystal's structure and ground state.", "The gap in r²SCAN+rVV10 is typically 20 to 30% too narrow, by our tests."], "caution": "Some of these results are doubtful; see the notes after them.", "values": {"host_band_gap_eV": 2.38, "stable_charges": null, "transition_levels": [{"charges": "+1/0", "above_valence_band_eV": 0.87, "below_conduction_band_eV": 1.51}]}, "structure": {"cell": {"a": 5.81, "c": 14.951}, "sites": [["Cs", "4f", "1/3", "2/3", 0.0877], ["Ni", "6h", 0.8337, 0.6674, 0.25], ["S", "4e", 0, 0, 0.1548], ["S", "4f", "1/3", "2/3", 0.6548]], "relaxed_in": "r²SCAN+rVV10", "starting_structure": "a calculated one from the Materials Project"}, "ground_state": {"method": "r²SCAN+rVV10", "program": "our DFT code", "energy_above_hull_meV_per_atom": 0, "magnetic_order": "none"}, "notes_on_the_results": {"notes": ["VASP then ran HSE06 on four of the defect's structures and on the perfect cell, with the atoms held. Those are the states that were stable in r²SCAN or might become so, and the hybrid hasn't tested any other charge. The valence-band top is the perfect cell's highest level, moved by HSE06's own step from its k-point to the true top, and the gap of 2.4 eV is HSE06's by our DFT code. The step from the perfect cell's highest filled level to the valence-band top is 0.19 eV, by two HSE06 runs in our DFT code on r²SCAN+rVV10's structures: the perfect supercell at its one k-point, and the crystal's own cell on a k-mesh. Having only one k-point shifts that level, usually downwards through the exact exchange, and counting the step from it cancels that error.", "A charge of −2 isn't counted, since in r²SCAN the last carrier at −2 lies on the host, and is repelled by the defect.", "At a charge of −1 it was run only without spin, between two states that have spin. So a lower state there may have been missed, and the level that skips it isn't settled.", "As the Fermi level rises through the gap, the defect's charge seems to go from +1 to 0, then −2. (+1/0) lies 0.87 eV above the valence-band top and 1.51 eV below the conduction-band bottom. (0/−2) isn't settled, and came out 1.90 eV above the valence-band top and 0.48 eV below the conduction-band bottom. It takes more than one electron at once (negative U), and there the charge −1 lies 0.56 eV higher.", "Counting from the valence-band top, the study from r²SCAN+rVV10's energies, in the same gap, has (+1/0) at 1.05 eV; (0/−1) at 1.59 eV; (−1/−2) at 2.16 eV. Not all of that study's levels are settled.", "At a charge of +1, it has 3 Ni at 2.33 Å, where S had 3 Ni at 2.20 Å. At a charge of 0, with one unpaired electron and 89% of the atoms' spin on one Ni, it has 3 Ni at 2.35 to 2.86 Å and 1 Cs at 3.34 Å, where S had 3 Ni at 2.20 Å and 1 Cs at 3.50 Å, and lies 0.5 Å off the site. At a charge of −2, with one unpaired electron and 91% of the atoms' spin on three Ni, it has 4 S at 3.20 to 3.72 Å, 6 Cs at 3.41 to 3.76 Å and 3 Ni at 3.69 to 3.73 Å, where S had 3 Ni at 2.20 Å, 3 S at 3.35 Å and 3 Cs at 3.50 Å, and lies 1.6 Å off the site.", "At a charge of −2, HSE06 leaves a force of 0.8 eV/Å, net of any in the perfect cell, on an atom, so that state might gain up to some tenths of an eV by relaxing.", "Another form of this crystal is 3 meV per atom lower, so this one may be unstable to a distortion that this supercell can't hold."]}, "run_times": {"this_property": ["Our DFT code, r²SCAN single point, 2 runs (18 atoms): 14 s (32 k-points) and 19 s (147 k-points) on 4 vCPUs (AMD EPYC).", "Our DFT code, r²SCAN single point with band energies, 3 runs (18 atoms, 32 k-points): from 10 s (bands at 33 k-points) to 11 s (bands at 42 k-points) on 16 vCPUs (AMD EPYC), summing to 31 s.", "Our DFT code, HSE06 single point with band energies (18 atoms, 50 k-points, bands at 3 k-points): 3.4 min on 16 vCPUs (AMD EPYC).", "Our DFT code, r²SCAN single point with band energies (18 atoms, 50 k-points, bands at 4 k-points): 12 s on 4 vCPUs (AMD EPYC).", "Our DFT code, r²SCAN DFPT Γ-point phonons, permittivity and Born charges with their ground state (18 atoms, 81 k-points, further k-points of its own for the field's response): 85 s on 16 vCPUs (AMD EPYC).", "pydefect, finite-size charge corrections, 18 runs: 2 to 3 s each on 4 vCPUs, summing to 42 s.", "Our DFT code, HSE06 single point of the perfect supercell for the step to the valence-band top (54 atoms, 1 k-point): 13 s on 16 vCPUs (Intel Xeon).", "Our DFT code, HSE06 single point with band edges for the step to the valence-band top (18 atoms, 50 k-points): 20 s on 16 vCPUs (Intel Xeon).", "Its runs, timed or not, include those on the perfect crystal, and the semilocal search for the defect's structures."]}}